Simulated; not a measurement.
{"formula": "CrSnF4", "space_group": "C2/c", "property": "magnetocrystalline anisotropy and orbital moments", "method": {"name": "r²SCAN with spin–orbit coupling, in the projected form, by second variation, without the spins' canting", "program": "dft", "known_error": "Our tests hardly cover such a crystal, and so don't give its error. r²SCAN has no unique form for spins that can tilt. On 60 random magnets with small cells, in the DFT code but with older PAW data and coarser k-meshes, the spin–orbit part in its multicollinear form, which we trust less, differed from the projected form's by a median of 21%, and had the other sign for 6."}, "notes": ["Spin–orbit coupling is added to the collinear state by second variation. In r²SCAN the spin moments within atomic spheres are Cr ±3.11 μB. This calculation leaves out the U, so its moments and gap differ from the ground state's. Without spin–orbit coupling, and on a rough k-mesh, the gap is about 1.3 eV.", "The anisotropy is for 0 K, and includes the dipolar energy. We haven't tested the orbital moments against measurements.", "The remaining notes are on the crystal's structure and ground state.", "In our tests on five chlorides and bromides, the gap in r²SCAN with a U was up to 1.5 eV too narrow. We have tested no fluoride, whose gap may be several eV too narrow.", "r²SCAN+U can choose the wrong magnetic order, or give one to a crystal that really has none."], "caution": "Some of these results are doubtful; see the notes after them.", "structure": {"cell": {"a": 14.036, "b": 4.958, "c": 5.358, "beta": 111.41}, "sites": [["Cr", "4c", 0.25, 0.25, 0], ["Sn", "4e", 0, 0.2471, 0.25], ["F", "8f", 0.0855, 0.072, 0.9926], ["F", "8f", 0.1969, 0.4381, 0.6484]], "relaxed_in": "r²SCAN+U (U = 1 eV on Cr)", "starting_structure": "a calculated one from the Alexandria database"}, "values": {"anisotropy_constant_MJ_per_m3": 0.27, "anisotropy_energy_meV_per_magnetic_atom": 0.15, "easy_axis": "[1 0 0.53]", "hard_axis": "[0.07 0 1]", "direction_is_clear_of_the_known_error": null, "orbital_moments_μB": {"spins along [1 0 0.53]": {"Cr": -0.029}, "spins along b": {"Cr": -0.016}}}, "ground_state": {"method": "r²SCAN+U", "program": "dft", "energy_above_hull_meV_per_atom": 81, "magnetic_order": "antiferromagnetic"}, "notes_on_the_results": {"notes": ["In the calculated order, spins are parallel out to 5.36 Å, and opposed in all of the Cr–Cr pairs at 6.53 Å and in none at 7.30 Å. The real crystal's pattern can be another.", "These values may be far off, even in sign, since it is an insulator whose Cr has 4 of one spin's d orbitals, and none of the other's, over 80% full.", "The easiest direction comes out as [1 0 0.53]. Spins along b cost 0.147 meV per magnetic atom more, and along [0.07 0 1], the hardest, 0.231. The barrier between the first two is K = 0.272 MJ/m³. In our tests on insulators semilocal functionals have missed by as much as this K, so which direction is easiest is in some doubt.", "In meV per magnetic atom, the energy along b less that along [1 0 0.53] is made of +0.258 from spin–orbit coupling in second variation and −0.111 from the dipolar fields between the atoms (without a sample's shape). Half the change in each element's spin–orbit energy is Cr +0.258, Sn +0.006, F −0.005. That splits what two elements cause together equally between them, and would add up to the first part if second order were exact.", "Orbital moments are means over a site's atoms, projected on orthogonalised (Löwdin) atomic orbitals, in second variation, and positive where parallel to the atom's spin.", "The dipolar part is summed over the spin density of the run without spin–orbit coupling. It leaves out each atom's field on itself, taking an atom to be all the points that lie nearest to it. With touching spheres as the atoms, it would be −0.095 meV per magnetic atom, in place of −0.111.", "In its projected form, r²SCAN sees the spin density only along the direction that is being tested, so a tilt of the spins away from that direction has no exchange field. Symmetry lets the spins cant when they lie along some of these directions. The projected form leaves out the energy of that canting, which can exceed the whole anisotropy, and reverse its sign. Second variation in the multicollinear form, which includes canting but can also give an ion a false anisotropy, above all one of spin ½, would make the whole energy along b less that along [1 0 0.53] +0.120 meV per magnetic atom, in place of +0.147.", "The finest k-mesh has 288 points, with a smearing of 0.05 eV. The directions are compared by their free energies at that smearing. The PAW data and the cutoff, of 627 eV, are the defaults of the DFT code.", "The remaining notes are on the crystal's structure and ground state.", "The crystal's relaxation began in space group P-1 with 12 atoms in the primitive cell, and ended within 0.03 Å of the higher symmetry of space group C2/c."]}, "run_times": {"this_property": ["r²SCAN single point (24 atoms, 36 k-points, spin-polarised): 33 s on 4 vCPUs (Intel Xeon).", "NumPy and SciPy, dipolar sum over the spin density: 22 s on 4 vCPUs (Intel Xeon).", "r²SCAN single point with force-theorem magnetic anisotropy, continued from the converged state, 3 runs (24 atoms, 36 k-points, spin-polarised): from 2.4 min to 9.7 min (288-point k-mesh for the non-self-consistent bands) on 4 vCPUs (Intel Xeon), summing to 19 min.", "Together these used 80 vCPU-minutes."]}}